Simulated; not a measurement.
{"material": "amorphous Ti₅₄Ni₄₆", "nominal_atomic_percent": {"Ni": 46.0, "Ti": 54.0}, "how_its_cells_were_made": "The learned potential PET-MAD-S 1.6 cooled 6 melts of about 100 atoms (starting temperature 1500 to 1700 K) at 12 to 13 K/ps, with its pressure corrected to DFT's, to 45% of their starting temperature, and then to 300 K in a few ps. VASP, in r²SCAN at one k-point, without spin, then relaxed each glass's atoms and volume at 0 K. So fast a quench leaves more disorder than a real glass has, and the composition may really crystallise or unmix.", "cell": "Number 2 of 6. One cell's values scatter about the glass's.", "atoms_in_the_cell": {"Ni": 46, "Ti": 54}, "structure": {"method": "A learned potential's quench, relaxed in r²SCAN by VASP.", "cubic_cell_side_angstrom": 11.142, "positions_angstrom": {"Ni": [[0.1, 1.17, 9.21], [8.55, 4.83, 0.03], [7.4, 0.03, 10.11], [0.68, 6.65, 2.45], [10.96, 0.1, 4.89], [4.28, 5.45, 1.63], [7.91, 0.55, 1.36], [10.73, 10.15, 0.98], [3.33, 5.08, 9.83], [0.89, 9.95, 9.9], [7.75, 5.67, 3.79], [10.62, 8.06, 8.76], [10.42, 7.79, 0.14], [1.54, 7.45, 9.98], [5.03, 8.51, 4.14], [6.42, 2.14, 8.72], [3.04, 4.93, 5.21], [4.49, 3.53, 3.2], [6.71, 6.59, 8.17], [5.29, 1.35, 4.11], [7.79, 3.11, 6.67], [9.96, 1.98, 6.09], [8.69, 11.13, 6.38], [3.7, 7.3, 0.06], [1.5, 2.23, 1.76], [0.22, 8.08, 6.36], [5.64, 3.56, 10.68], [1.9, 10.34, 6.06], [7.93, 7.4, 5.85], [3.64, 9.45, 1.65], [7.49, 6.91, 0.76], [1.04, 1.58, 6.72], [9.88, 6.86, 4.38], [6.52, 1.2, 6.22], [10.83, 4.65, 3.31], [3.6, 2.65, 9.41], [3.02, 9.96, 3.85], [6.83, 3.47, 4.16], [0.77, 3.7, 5.42], [5.76, 10.44, 0.68], [7.02, 9.9, 5.24], [4.08, 9.66, 7.85], [4.63, 5.81, 6.64], [9.89, 3.14, 10.01], [10.11, 8.5, 2.58], [4.41, 1.56, 7.36]], "Ti": [[10.74, 5.64, 9.84], [6.97, 5.24, 6.17], [5.8, 5.95, 10.46], [8.07, 4.35, 8.8], [8.77, 1.35, 8.39], [3.58, 3.18, 0.77], [10.95, 3.87, 1.0], [5.16, 4.26, 8.29], [8.74, 3.04, 2.28], [4.42, 10.72, 5.61], [3.07, 7.75, 5.81], [10.35, 1.21, 0.41], [7.7, 2.45, 10.87], [6.25, 10.45, 3.02], [2.6, 3.39, 7.2], [6.25, 8.84, 9.8], [1.38, 3.23, 9.92], [9.44, 6.17, 1.93], [1.88, 5.69, 0.57], [9.32, 4.17, 5.01], [10.93, 2.24, 3.68], [0.93, 6.09, 4.96], [4.96, 3.19, 5.65], [2.52, 0.51, 8.38], [9.39, 10.75, 2.94], [3.05, 7.23, 2.99], [9.55, 9.18, 5.22], [6.64, 4.75, 1.8], [9.75, 6.33, 7.12], [6.22, 10.87, 7.92], [1.78, 8.79, 8.01], [8.34, 9.02, 7.76], [10.9, 10.66, 7.45], [2.03, 0.62, 11.12], [1.15, 0.02, 2.7], [3.81, 0.68, 2.15], [8.08, 1.42, 4.41], [5.16, 5.91, 4.09], [2.17, 4.23, 3.11], [4.86, 0.95, 10.44], [10.74, 3.61, 7.69], [7.56, 8.04, 3.48], [8.08, 9.21, 0.94], [0.98, 8.78, 4.13], [5.49, 7.9, 1.52], [5.78, 8.25, 6.56], [1.42, 8.66, 1.04], [1.55, 5.88, 7.8], [9.53, 10.04, 9.94], [8.46, 7.09, 9.73], [6.09, 2.05, 1.92], [2.52, 1.69, 4.74], [3.99, 7.17, 8.63], [3.53, 9.56, 10.32]]}}, "density": {"method": "The volume that VASP's r²SCAN gave after the learned potential's quench.", "known_error": "Against 31 measured amorphous metals it was 3% high on average, and its root-mean-square error in a change was 9%.", "g_per_cm3": 6.34}, "resistivity": {"method": "Calculated by the Kubo–Greenwood formula, in r²SCAN without spin, by our plane-wave PAW DFT code, at 500 eV on a shifted 3×3×3 mesh. The formula's delta function is broadened to a half-width of 0.1 eV at 1/e of its height. The conductivity is averaged over the axes. The structure is VASP's relaxed one, with no thermal motion, so the temperature enters only by the Fermi function. Spin–orbit coupling, localisation beyond the cell, and a real sample's impurities, voids and surfaces are left out.", "known_error": "It narrowly missed our bar on 93 measured amorphous metals with under 40% of Mn, Fe and Co. It was about 10% low on average, and the root-mean-square error of the logarithm was 26% (32% among films), against 53% for one constant. By a split made afterwards, the 71 that are based on transition metals give 21% against 28%, with 83% of clearly different pairs in the right order, where our bar is 85%. All ten that measure over 300 µΩ cm came out at 0.4 to 0.7 of that. Only one of the 93 held nitrogen, and none was a boride or phosphide of an early transition metal.", "at_300_k_microohm_cm": 212.0, "at_other_broadenings_microohm_cm": {"0.05 eV": 220.0, "0.2 eV": 203.0, "0.4 eV": 186.0}, "notes_on_the_results": {"cautions": ["The ten checked alloys that were calculated at over 200 µΩ cm came out at 0.5 to 1.4 of their measured values, and mostly too low."]}}, "density_of_states": {"method": "Our sums over the same levels, in r²SCAN without spin, by our plane-wave PAW DFT code, each broadened by exp(−x²/s²) with s = 0.15 eV, and counting both spins.", "known_error": "It wasn't checked against measurements. A measured Sommerfeld coefficient is larger than the bare one, by the electrons' coupling to vibrations and spins.", "at_the_fermi_level_per_ev_and_atom": 0.9}, "run_times": ["r²SCAN ground state and Kubo–Greenwood sums in our DFT code (100 atoms): 279 s on 16 vCPUs (AMD EPYC)."]}